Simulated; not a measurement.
{"formula": "Na2BaInF8", "space_group": "P2/m", "property": "magnetic ground state among collinear orders", "method": {"name": "r²SCAN", "program": "dft", "known_error": "On insulators without a U in our tests, it told rightly whether a magnet has a net moment or is an antiferromagnet in 124 of 135, missed measured ordered moments by 0.4 μB on average, and gave an order to 9 of 22 that really have none. Its competing phases and elements may have used any of our builds. Put on one zero, their energies agreed within 0.13 meV per atom in nine of ten, but about one magnetic run in fifty ended in another state."}, "notes": ["The moments are spins alone, and a site's is that within a sphere whose radius is about 0.4 of its atom's shortest bond.", "A label such as F1 counts that element's sites, in the structure's order.", "Where the moments lie on non-metals, the gap in r²SCAN can be far narrower than a hybrid functional's."], "caution": "Some of these results are doubtful; see the notes after them.", "structure": {"cell": {"a": 4.989, "b": 7.604, "c": 5.08, "beta": 90.42}, "sites": [["Na", "2i", 0, 0.2955, 0], ["Ba", "1g", 0.5, 0, 0.5], ["In", "1h", 0.5, 0.5, 0.5], ["F", "2m", 0.0526, 0, 0.8149], ["F", "2n", 0.1799, 0.5, 0.7483], ["F", "4o", 0.3432, 0.2864, 0.2807]], "relaxed_in": "r²SCAN", "starting_structure": "a calculated one from the Alexandria database"}, "values": {"magnetic_order": "antiferromagnetic", "kind_of_order_is_decided_in_this_method": true, "net_moment_μB_per_formula_unit": 0.0, "site_moments_μB": {"F1": [0.47, -0.47]}, "list_of_orders": [{"order": "the ground state's order (spins opposed in all of the F1–F1 pairs at 3.24 Å, none at 4.83 Å and none at 7.60 Å)", "energy_meV_per_magnetic_atom": -1.4}, {"order": "spins opposed in all of the F1–F1 pairs at 3.24 Å, none at 4.83 Å and all at 7.60 Å", "energy_meV_per_magnetic_atom": -1.4}, {"order": "spins opposed in all of the F1–F1 pairs at 3.24 Å, all at 4.83 Å and all at 7.60 Å", "energy_meV_per_magnetic_atom": -1.0}, {"order": "spins opposed in all of the F1–F1 pairs at 3.24 Å, all at 4.83 Å and none at 7.60 Å", "energy_meV_per_magnetic_atom": -0.9}, {"order": "parallel spins", "energy_meV_per_magnetic_atom": 0}]}, "ground_state": {"method": "r²SCAN", "program": "dft", "energy_above_hull_meV_per_atom": 86}, "notes_on_the_results": {"notes": ["By their coarse meshes of k-points, the list's energies can be several meV off.", "Spins are parallel out to 1.96 Å, and opposed in all of the F1–F1 pairs at 3.24 Å. The spins form (001) layers 1.9 to 3.2 Å apart, two up and two down.", "This is the lowest state found from 17 collinear starts. The list's distances and energies, per magnetic atom, are from rougher runs with fewer k-points, on the structure relaxed from parallel spins. With the full k-points, and relaxed only where that promised a gain, this state lies 1.4 meV per magnetic atom below parallel spins. Relaxing this order promised next to no gain, so its structure is the one to which the parallel start relaxed. The list leaves out further states, from −0.5 up. The atoms that count as magnetic here are 1/4 of the F."]}}